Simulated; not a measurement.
{"formula": "RhPO4", "space_group": "Imma", "property": "electronic permittivity and Born charges", "method": {"name": "HSE06 perturbation theory, with the ions held, on the structure from r²SCAN", "program": "dft", "known_error": "In our tests of HSE06 on 19 crystals without moments, the electronic permittivity was typically 2% from the measured one, and at worst 35% too low."}, "notes": ["The indices and the reflectance, at normal incidence, hold well below the gap and above the vibrations, and the polarisability is by Clausius and Mossotti's relation. A single permittivity is a mean over directions, and the single index and the reflectance follow from the mean electronic permittivity. The principal indices are listed lowest first, and the birefringence is their spread.", "Tensors have x along a and y in the plane of a and b, and a Born tensor is that of the atom at its site's listed position, with a row for each direction of the field. An element's sites are numbered in the structure's order.", "The structure's stability wasn't tested in HSE06.", "The remaining notes are on the crystal's structure and ground state.", "In our tests on compounds of Rh, Ir, Pd, Pt or Au with oxygen or a halogen, the gap in r²SCAN was typically 30 to 50% narrower than HSE06's, which may itself be too wide."], "values": {"electronic_permittivity": 3.86, "refractive_index": 1.97, "principal_refractive_indices": [1.921, 1.961, 2.014], "birefringence": 0.093, "reflectance_below_the_gap": 0.106, "electronic_polarisability_Å3_per_formula_unit": 8.55, "electronic_permittivity_tensor": [[3.69, 0, 0], [0, 4.06, 0], [0, 0, 3.85]], "born_charges_e": [{"site": "Rh1", "mean": 2.96, "tensor": [[3.94, 0, 0], [0, 2.51, 0.62], [0, 0.24, 2.42]]}, {"site": "Rh2", "mean": 2.83, "tensor": [[1.81, 0, 0.15], [0, 3.58, 0], [0.17, 0, 3.11]]}, {"site": "P1", "mean": 4.43, "tensor": [[5.46, 0, 0], [0, 4.62, 0], [0, 0, 3.22]]}, {"site": "P2", "mean": 3.95, "tensor": [[3.13, 0, 0.14], [0, 3.88, 0], [0.29, 0, 4.85]]}, {"site": "O1", "mean": -1.89, "tensor": [[-1.24, 0, 0], [0, -3.38, -1.09], [0, -0.54, -1.04]]}, {"site": "O2", "mean": -1.92, "tensor": [[-2.77, 0, -0.98], [0, -2.15, 0], [-0.77, 0, -0.83]]}, {"site": "O3", "mean": -1.6, "tensor": [[-2.06, 0.17, -0.76], [-0.14, -1.59, -0.21], [-0.95, 0.1, -1.17]]}, {"site": "O4", "mean": -1.73, "tensor": [[-0.76, -0.02, 0.05], [0.08, -1.16, 0.51], [-0.06, 0.96, -3.29]]}]}, "structure": {"cell": {"a": 10.419, "b": 13.165, "c": 6.413}, "sites": [["Rh", "4a", 0, 0, 0], ["Rh", "8g", 0.25, 0.1314, 0.25], ["P", "4e", 0, 0.25, 0.0808], ["P", "8g", 0.25, 0.5758, 0.25], ["O", "8h", 0, 0.1535, 0.9522], ["O", "8i", 0.1223, 0.25, 0.2267], ["O", "16j", 0.1373, 0.0069, 0.2223], ["O", "16j", 0.2243, 0.1386, 0.5604]], "relaxed_in": "r²SCAN", "starting_structure": "a calculated one from the Materials Project"}, "ground_state": {"method": "r²SCAN", "program": "dft", "energy_above_hull_meV_per_atom": 0, "magnetic_order": "none"}, "run_times": {"this_property": ["HSE06 single point (36 atoms, 16 k-points): 34 s on 16 vCPUs (AMD EPYC).", "HSE06 DFPT permittivity and Born charges with their ground state (36 atoms, 16 k-points, further k-points of its own for the field's response): 2.1 min on 32 vCPUs (AMD EPYC).", "Together these used 76 vCPU-minutes."]}}